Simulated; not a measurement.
{"defect": "Ru in place of Si", "place": "2.1 Å from the electrode's outer plane at interface 1", "stack": "amorphous SiO₂ between Ru(0001) electrodes with 1.1 more O per nm²", "series": ["Ru in place of the oxide's cation, in a stack of amorphous SiO₂ between Ru(0001) electrodes with 1.1 more O per nm², by its depth", "Impurities in place of the oxide's cation at interface 1, in a stack of amorphous SiO₂ between Ru(0001) electrodes with 1.1 more O per nm², by the element", "Ru in place of the oxide's cation at the interface, for amorphous SiO₂ between electrodes, by the electrode"], "model": "The clean cell has 185 atoms and an area of 95 Å², with sides of 9.8 and 9.8 Å. It repeats the electrode and the oxide with no vacuum, so it's a shorted capacitor with two interfaces, whose outer planes of metal are 21.1 Å apart. The electrode is 5 atomic planes of hcp Ru(0001). It has r²SCAN's lattice. The oxide has 1 O atom beyond its formula for each interface. The learned potential PET-MAD melted the oxide and cooled it over 19 ps to its bulk's density, with springs that kept the electrode whole, the silica fully bonded and the layers from mixing. r²SCAN took the lowest of 2 such stacks, tried 14 local disturbances on it (none of the last round lowered it by over 0.06 eV), and relaxed its atoms and period. A later switch of two bonds lowered it by 0.7 eV, and is included. It is one model, and a real interface has many structures. A barrier comes from a straight line through the oxide's inner potentials, extended towards the metal, though in a glass they can bend. ", "method": "Plane-wave PAW DFT, with waves that fade out about a cutoff of 510 eV and end at 561, a shifted 2×2×1 k-mesh and 0.2 eV of Gaussian smearing, extrapolated to none. The meta-GGA r²SCAN relaxed all the atoms. The screened hybrid HSE06, the meta-GGA LAK and the GGA PBEsol are single points on its structures. Each functional's last run had a search for lower electronic states, and a free spin unless a note says otherwise. A hybrid gives the oxide the widest gap of these, and is the least suited to the metal. The learned potential PET-MAD relaxed 25 starts at this site. r²SCAN relaxed 3 of the resulting forms. Before r²SCAN's lowest form was chosen, another learned potential relaxed 64 distortions of the best so far, and r²SCAN relaxed 2 of the new forms that it gave. The lattice is the clean stack's. Every formation energy includes r²SCAN's step to a 4×4×1 mesh, which is −0.12 eV. The oxide's band edges are its bulk's in the same functional, lined up by the potential at its inner atoms. A glass's lie in the tails of its bands. The cell is neutral, so any charge on the defect comes from the electrodes, whose Fermi level sets it. Every value is for this cell's 10.5 × 10¹³ defects per cm², with no correction to a lone defect. Inside the oxide that density favours smaller charges, lowers a positive defect's levels and raises a negative one's. No value has vibrations or temperature.", "known_errors": "Against 10 measured barriers for electrons, in stacks with stoichiometric interfaces, HSE06 was 1.34 eV off on average (42% of their size), mostly too low. That failed our check, as it did no better between like cases than predicting no change. Against 8 measured barriers for electrons, in stacks with oxidised interfaces, HSE06 was 0.80 eV off on average (25% of their size), mostly too low. That failed our check, as it did no better between like cases than predicting no change. A defect's shift of the barrier had the measured sign in 9 of 9 cases in HSE06, as a median over sites, though 7 of those medians were under 0.1 eV. No formation energy or size of a shift was checked. Where this model's barriers differ from a real gate's, a defect inside the oxide can take another charge there, and its energy differs by about its charge times that. In r²SCAN, doubling the cell's area (at one k-point) lowered the formation energies of charged defects inside the oxide by 0.07 to 0.21 eV in HfO₂ (four cases, averaging 3.5% of their mean size) and by 0.4 to 0.5 eV in SiO₂ (three, 23%). It moved two in amorphous Al₂O₃ by −0.1 and +0.7 eV, the second of which had rebuilt the small cell's glass, and two at an interface by up to 0.06 eV. A harder search, from other random starts, agreed within 0.02 eV in 22 of 23 sampled cases, and lowered one O vacancy in a glass by 1.4 eV (23%). Both used only PET-MAD. Further starts from another learned potential lowered 5 of 50 cases by over 0.1 eV, by a median of 0.4 eV (19%) and up to 4.8, and the method says whether this case had those. No search annealed, so a lower form can still be missed, above all in a glass.", "notes": ["In r²SCAN O181 has left its site, 2.0 Å from the electrode's outer plane at interface 1, for a place 3.3 Å away and 1.5 Å from the electrode's outer plane at interface 1. O165 also moved by over 1.7 Å. So the values are of the defect together with that rearrangement.", "In HSE06 the search met a lower electronic state that the run didn't take.", "The defect's forces on r²SCAN's structure reach 0.8 eV/Å in HSE06, so a relaxation of its own would lower that energy.", "With a free spin HSE06 makes a false magnet of this electrode (0.32 μB on its average atom), which its values here include.", "In HSE06 and LAK the spins of far atoms differ from the clean stack's, which adds noise to that energy."], "conventions": "A formation energy exchanges atoms with hcp Ru and Si. A solid element has its r²SCAN structure and no spin, and a hybrid's energy for a metal is a doubtful zero. Edges and peaks count from the Fermi level, and the near atoms' places from the defect, with z rising through the oxide from interface 1 to 2. The barrier runs from the Fermi level to the oxide's conduction edge. The bands' shift fades towards a far electrode because the two are shorted. The barrier's shift follows that of the bands back to the nearer interface, and a positive one raises the electrode's effective work function. A peak is one in the density of Kohn–Sham states on the oxide's atoms near the defect, between −5 and +2.8 eV, and isn't a charge transition level. An orbital of both spins that lay wholly on those atoms would count as two states.", "the_site_in_the_clean_stack_in_r²SCAN": [{"atom": "Si127", "bonds_angstrom": ["O 1.61", "O 1.62", "O 1.64", "O 1.65"], "bader_charge": 3.34}], "formation_energy_eV": {"HSE06": 5.15, "LAK": 4.47, "r²SCAN": 4.95, "PBEsol": 4.52}, "electron_barrier_of_the_clean_interface_eV": {"HSE06": 3.4, "LAK": 2.76, "r²SCAN": 3.07, "PBEsol": 2.79}, "shift_of_that_barrier_eV": {"HSE06": 0.79, "LAK": 0.77, "r²SCAN": 0.74, "PBEsol": 0.65}, "agreement_of_the_functionals": {"formation_energy": "the same sign in all, with a spread of 0.68 eV, or 14% of its mean size", "shift_of_the_barrier": "the same sign in all, with a spread of 0.14 eV, or 19% of its mean size"}, "relaxed_structure": {"r²SCAN": {"bonds_angstrom": {"Ru186": {"O139": 1.93, "O184": 1.94, "Ru71": 2.38, "Ru70": 2.38, "Ru74": 2.87, "Ru67": 3.19}}, "new_bonds_between_host_atoms_angstrom": {"Ru62–O165": 1.95, "Ru64–O181": 2.0, "Ru67–O181": 2.04, "Ru68–O181": 2.02, "Ru73–O165": 2.0}, "broken_bonds_angstrom": {"Ru70–O165": 3.42, "Ru71–O181": 3.46}, "largest_move_of_a_host_atom_angstrom": {"within 5 Å": 3.28, "beyond": 0.33}, "near_atoms_angstrom": {"Ru186": [0.0, 0.0, 0.0], "O139": [1.59, 0.17, 1.08], "O184": [-1.43, 0.17, 1.3], "Ru71": [-0.27, -1.43, -1.88], "Ru70": [0.61, 1.26, -1.93], "Ru74": [-2.09, 0.5, -1.91], "Ru67": [2.44, -0.78, -1.89], "O165": [-2.52, 2.13, -0.85], "Si122": [2.31, 0.15, 2.51], "Si104": [-2.48, 0.78, 2.35], "O181": [2.82, -2.3, -0.59], "O86": [1.14, 0.05, 3.64], "Ru73": [-1.28, 3.25, -1.94], "Ru75": [-2.88, -2.01, -1.99], "Ru57": [-0.6, 0.13, -4.01], "O113": [-2.71, 2.38, 2.04], "Ru68": [1.68, -3.29, -1.93]}}}, "other_minima_without_the_electronic_search": {"r²SCAN": [{"eV_higher": 0.08, "bonded_to": "three O and three Ru"}, {"eV_higher": 0.11, "bonded_to": "three Ru and two O"}, {"eV_higher": 0.92, "bonded_to": "three O and three Ru"}]}, "electrons": {"HSE06": {"oxide_edges_nearest_the_defect_in_the_clean_stack_eV": {"valence": -4.07, "conduction": 3.4}, "those_edges_as_the_layer_of_defects_shifts_them_eV": {"valence": -3.48, "conduction": 4.0}, "peaks_that_it_adds_in_that_gap": [{"eV": -3.2, "state": "filled", "states_on_the_near_atoms": 1.6, "mostly_on": ["Ru186", "O184", "O139"]}, {"eV": 1.9, "state": "empty", "states_on_the_near_atoms": 1.6, "mostly_on": ["Ru186"]}], "bader_electrons_gained_by_the_electrode": -0.89, "bader_charges": {"Ru186": 0.91, "O139": -1.41, "O184": -1.41, "Ru71": -0.05, "Ru70": -0.04, "Ru74": 0.25, "Ru67": 0.28}, "their_changes_from_the_clean_stack": {"O139": 0.27, "O184": 0.27, "Ru71": -0.33, "Ru70": -0.22, "Ru74": 0.11, "Ru67": 0.29}, "spin_on_the_near_atoms_muB": 0.75, "shift_of_the_oxide's_bands_eV_by_distance_from_that_interface": {"6 Å": 0.62, "9 Å": 0.51, "11 Å": 0.38, "14 Å": 0.26, "17 Å": 0.14}}, "LAK": {"oxide_edges_nearest_the_defect_in_the_clean_stack_eV": {"valence": -3.46, "conduction": 2.76}, "those_edges_as_the_layer_of_defects_shifts_them_eV": {"valence": -2.88, "conduction": 3.34}, "peaks_that_it_adds_in_that_gap": [{"eV": 1.7, "state": "empty", "states_on_the_near_atoms": 1.5, "mostly_on": ["Ru186", "O165", "O181"]}], "bader_electrons_gained_by_the_electrode": -0.94, "bader_charges": {"Ru186": 0.89, "O139": -1.43, "O184": -1.43, "Ru71": -0.03, "Ru70": -0.02, "Ru74": 0.24, "Ru67": 0.26}, "their_changes_from_the_clean_stack": {"O139": 0.28, "O184": 0.27, "Ru71": -0.32, "Ru70": -0.2, "Ru74": 0.11, "Ru67": 0.29}, "spin_on_the_near_atoms_muB": 1.61, "shift_of_the_oxide's_bands_eV_by_distance_from_that_interface": {"6 Å": 0.6, "9 Å": 0.5, "11 Å": 0.37, "14 Å": 0.25, "17 Å": 0.14}}, "r²SCAN": {"oxide_edges_nearest_the_defect_in_the_clean_stack_eV": {"valence": -3.3, "conduction": 3.07}, "those_edges_as_the_layer_of_defects_shifts_them_eV": {"valence": -2.74, "conduction": 3.62}, "peaks_that_it_adds_in_that_gap": [{"eV": 1.71, "state": "empty", "states_on_the_near_atoms": 1.4, "mostly_on": ["Ru186", "O181", "O165"]}], "bader_electrons_gained_by_the_electrode": -0.89, "bader_charges": {"Ru186": 0.85, "O139": -1.39, "O184": -1.39, "Ru71": -0.03, "Ru70": -0.02, "Ru74": 0.24, "Ru67": 0.25}, "their_changes_from_the_clean_stack": {"O139": 0.3, "O184": 0.29, "Ru71": -0.31, "Ru70": -0.2, "Ru74": 0.11, "Ru67": 0.27}, "spin_on_the_near_atoms_muB": 0.97, "shift_of_the_oxide's_bands_eV_by_distance_from_that_interface": {"6 Å": 0.57, "9 Å": 0.48, "11 Å": 0.36, "14 Å": 0.24, "17 Å": 0.13}}, "PBEsol": {"oxide_edges_nearest_the_defect_in_the_clean_stack_eV": {"valence": -2.84, "conduction": 2.79}, "those_edges_as_the_layer_of_defects_shifts_them_eV": {"valence": -2.36, "conduction": 3.27}, "peaks_that_it_adds_in_that_gap": [{"eV": 0.09, "state": "at the Fermi level", "states_on_the_near_atoms": 1.7, "mostly_on": ["Ru186", "O139"]}, {"eV": 1.7, "state": "empty", "states_on_the_near_atoms": 1.5, "mostly_on": ["Ru186", "O181", "O165"]}], "bader_electrons_gained_by_the_electrode": -0.84, "bader_charges": {"Ru186": 0.79, "O139": -1.33, "O184": -1.33, "Ru71": -0.03, "Ru70": -0.01, "Ru74": 0.24, "Ru67": 0.24}, "their_changes_from_the_clean_stack": {"O139": 0.31, "O184": 0.31, "Ru71": -0.29, "Ru70": -0.18, "Ru74": 0.1, "Ru67": 0.26}, "spin_on_the_near_atoms_muB": 0.0, "shift_of_the_oxide's_bands_eV_by_distance_from_that_interface": {"6 Å": 0.5, "9 Å": 0.42, "11 Å": 0.31, "14 Å": 0.21, "17 Å": 0.11}}}, "run_times": ["search of the defect's forms with the learned potential PET-MAD (185 atoms): 262 s on 16 vCPUs (Intel Xeon).", "relaxation with r²SCAN, 7 runs (185 atoms): 163 to 479 s each on 16 vCPUs (AMD EPYC, Intel Xeon).", "single point with r²SCAN, 3 runs (185 atoms): 195 to 1,130 s each on 16 vCPUs (AMD EPYC, Intel Xeon).", "relaxations with a learned potential, and not DFT (185 atoms): 11 s on one shared H100.", "single point with r²SCAN (185 atoms): 619 s on 32 vCPUs (Intel Xeon).", "single point with HSE06, 2 runs (185 atoms): 429 to 1,002 s each on one H200.", "single point with LAK, 2 runs (185 atoms): 747 to 1,403 s each on 16 vCPUs (AMD EPYC, Intel Xeon).", "single point with PBEsol, 2 runs (185 atoms): 274 to 433 s each on 16 vCPUs (AMD EPYC, Intel Xeon)."]}